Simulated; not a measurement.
{"formula": "SrCo2P2N", "space_group": "I4/mmm", "property": "electric field gradients and quadrupole couplings", "method": {"name": "r²SCAN", "program": "dft", "known_error": "In our tests on 74 crystals, none a known magnet or with a U, 83 quadrupole couplings lay typically 10% from the measured ones, but small ones can be far off, and in four salts with nearly degenerate d orbitals Fe's Mössbauer splittings were mostly 1.6 to 3 times too large."}, "notes": ["The gradients are for atoms at rest. Vzz is the tensor's principal value of largest size. A coupling is the size of eQVzz/h, for the isotope's tabulated quadrupole moment Q (Stone, IAEA, INDC(NDS)-0833, 2021).", "The gradients are those of the magnetic state, whose order, uneven filling of the orbitals or slight distortion can give a site a gradient or an asymmetry that the structure's symmetry forbids. Where it makes a site's atoms differ, the largest is given. An NQR line leaves out the hyperfine field of that order, which would split it."], "caution": "Some of these results are doubtful; see the notes after them.", "values": {"sites": {"Sr": {"Vzz_1e21_V_per_m2": 0.44, "asymmetry": 0.0, "isotope": "87Sr", "quadrupole_coupling_size_MHz": 3.25, "highest_NQR_line_MHz": 0.542}, "Co": {"Vzz_1e21_V_per_m2": -4.39, "asymmetry": 0.0, "Vzz_axis": "along c", "isotope": "59Co", "quadrupole_coupling_size_MHz": 44.6, "highest_NQR_line_MHz": 9.56}, "P": {"Vzz_1e21_V_per_m2": 7.5, "asymmetry": 0.0}, "N": {"Vzz_1e21_V_per_m2": 5.25, "asymmetry": 0.0, "isotope": "14N", "quadrupole_coupling_size_MHz": 2.59, "highest_NQR_line_MHz": 1.94}}}, "structure": {"cell": {"a": 3.762, "c": 11.327}, "sites": [["Sr", "2a", 0, 0, 0], ["Co", "4d", 0, 0.5, 0.25], ["P", "4e", 0, 0, 0.3492], ["N", "2b", 0, 0, 0.5]], "relaxed_in": "r²SCAN", "starting_structure": "a calculated one, made by putting other elements into a structure from the Materials Project or the Crystallography Open Database and relaxing it with the learned potential PET-OMat"}, "ground_state": {"method": "r²SCAN", "program": "dft", "energy_above_hull_meV_per_atom": 39, "magnetic_order": "ferromagnetic", "kind_of_order_is_decided_in_this_method": false}, "notes_on_the_results": {"notes": ["By Löwdin's projections, Co's d orbitals hold 8.04 electrons, and dxy + dx²−y² − (dxz + dyz)/2 − dz² is −0.19, with z along the axis of Vzz. These counts move charge from anions to cations, so they compare only between sites with like neighbours, and to about 0.03 electron. A positive imbalance makes Vzz more positive, but uneven p orbitals, which aren't counted, often outweigh it.", "At Sr, P and N, a coarser mesh of k-points may change the gradient by up to a quarter, or by 0.04 × 10²¹ V/m² where it is small.", "The remaining notes are on the crystal's structure and ground state.", "The magnetic order is undecided, since the lowest states are too close to rank with confidence. DFT often gives a metal weak moments that the real one lacks, so this one's may not be real."]}, "run_times": {"this_property": ["r²SCAN single point with electric field gradients, 2 runs (6 atoms, spin-polarised): 24 s (2,304 k-points) and 46 s (6,561 k-points) on 16 vCPUs (AMD EPYC).", "r²SCAN single point (6 atoms, 1,200 k-points, spin-polarised): 39 s on 4 vCPUs (AMD EPYC).", "Together these used 21 vCPU-minutes."]}}